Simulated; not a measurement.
{"formula": "Ta4GeSiC2", "space_group": "P-6m2", "property": "orbital make-up of the electronic states", "method": {"name": "r²SCAN, with Löwdin's projections of the states", "program": "our DFT code", "known_error": "In our tests on 61 crystals, our DFT code and VASP agreed within 0.05 eV on a centre and 1 point on a share nine times in ten, but another choice of orbitals often changes a share by 10 to 60% of itself, and typically moves a centre by 0.1 eV, or by 0.3 for an early metal's d and 0.7 for a metal's p."}, "notes": ["Our DFT code projects the states on free atoms' orbitals, made orthogonal by Löwdin's method, and our own script averages over energy, so counts and shares are approximate.", "A shell's centre is the mean energy of the middle 80% of its filled states, over all its element's atoms, and its marks are the means around their 10% and 90% points. Its count includes its share of the bonds, so a formally empty shell has one too.", "Energies are from the Fermi level, and states are counted down to −17 eV. A shell may have gaps between its marks, so its centre is a mean and needn't be a level. Weight in a distant band can pull a mark far out, and the centre too.", "Densities of states are of both spins, and are converged to about 5%, except beside narrow peaks and in dips. Those at the Fermi level are averaged over about 0.1 eV, so beside a steep edge they take in its tail.", "The rest of the states lies in shells that aren't named, such as most elements' outer s, or in no orbital, as between the atoms. Most metals' empty p shells aren't projected on, so their neighbours' counts and shares take in part of that weight.", "These states are calculated without spin–orbit coupling, which would split Ta 5d."], "values": {"filled_shells": {"Ta 5d": {"electrons_per_atom": 4.0, "centre_eV": -3.79, "lower_mark_eV": null, "upper_mark_eV": -0.8}, "Ge 4s": {"electrons_per_atom": 1.4, "centre_eV": -9.36, "lower_mark_eV": -11.2, "upper_mark_eV": -5.3}, "Ge 4p": {"electrons_per_atom": 2.9, "centre_eV": -3.63, "lower_mark_eV": -7.4, "upper_mark_eV": -1.1}, "Si 3p": {"electrons_per_atom": 2.9, "centre_eV": -3.56, "lower_mark_eV": -7.2, "upper_mark_eV": -1.0}, "C 2p": {"electrons_per_atom": 3.3, "centre_eV": -5.19, "lower_mark_eV": -6.9, "upper_mark_eV": -3.4}}, "states_at_the_fermi_level_per_eV_per_atom": 0.29, "mean_states_per_eV_per_atom_in_ranges_from_the_fermi_level": {"−1.5 to 0 eV": 0.37, "−0.3 to 0 eV": 0.27, "0 to 0.3 eV": 0.31, "0 to 1.5 eV": 0.36}, "shares_at_the_fermi_level_percent": {"Ta 5d": 68, "Ge 4p": 11, "Si 3p": 9, "C 2p": 7, "Ge 4s": 1, "the rest": 4}, "states_at_the_fermi_level_per_eV_per_atom_of_its_element": {"Ta 5d": 0.4, "Ge 4s": 0.031, "Ge 4p": 0.27, "Si 3p": 0.2, "C 2p": 0.083}}, "structure": {"cell": {"a": 3.24, "c": 12.268}, "sites": [["Ta", "2g", 0, 0, 0.3486], ["Ta", "2h", "1/3", "2/3", 0.158], ["Ge", "1a", 0, 0, 0], ["Si", "1d", "1/3", "2/3", 0.5], ["C", "2i", "2/3", "1/3", 0.2522]], "relaxed_in": "r²SCAN", "starting_structure": "a calculated one from the Open Quantum Materials Database"}, "ground_state": {"method": "r²SCAN", "program": "our DFT code", "energy_above_hull_meV_per_atom": 59, "magnetic_order": "none"}, "notes_on_the_results": {"notes": ["Part of Ta 5d lies far down, among the s bands, which pull its lower mark down to −9.0 eV, so that isn't given as a value.", "Within 1.5 eV of the Fermi level the density of states, per eV and atom and averaged over about 0.1 eV, is highest (0.53) at −0.70 eV. Within 1.5 eV of the Fermi level it is lowest (0.27) at −0.20 eV."]}, "run_times": {"this_property": ["Our DFT code, r²SCAN single point with density of states (8 atoms, 507 k-points, 3,174-point k-mesh for the density of states): 53 s on 4 vCPUs (AMD EPYC)."]}}